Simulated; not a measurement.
{"material": "amorphous Si₂₂Zr₁₈Zn₆Te₅₄ oxide", "nominal_atomic_percent": {"O": 65.99, "Si": 7.48, "Te": 18.37, "Zn": 2.04, "Zr": 6.12}, "how_its_cells_were_made": "The learned potential PET-MAD-S 1.6 cooled 6 melts of about 98 atoms (starting temperature 3100 to 4000 K) at 67 to 88 K/ps, with its pressure corrected to DFT's, to 45% of their starting temperature, and then to 300 K in a few ps. VASP, in r²SCAN+rVV10 without spin, then relaxed each glass's atoms and volume at 0 K. Springs kept the hot anions from pairing. So fast a quench leaves more disorder than a real glass has, and the composition may really crystallise or unmix.", "cell": "Number 1 of 6. One cell's values scatter about the glass's.", "atoms_in_the_cell": {"O": 64, "Si": 7, "Te": 18, "Zn": 2, "Zr": 6}, "structure": {"method": "A learned potential's quench, last relaxed in r²SCAN+rVV10 by our DFT code.", "cubic_cell_side_angstrom": 11.236, "positions_angstrom": {"O": [[6.78, 2.7, 6.56], [9.12, 5.55, 6.8], [6.06, 9.02, 4.32], [9.36, 1.08, 7.48], [10.83, 5.86, 4.47], [9.58, 10.1, 4.14], [8.04, 9.94, 9.16], [1.97, 2.56, 1.96], [2.49, 7.74, 0.29], [10.22, 1.11, 1.81], [11.14, 10.86, 6.12], [0.03, 1.42, 9.17], [1.94, 5.68, 9.61], [11.15, 8.56, 2.43], [5.97, 2.36, 9.02], [1.73, 5.14, 2.71], [7.53, 7.32, 8.66], [8.41, 5.14, 4.21], [10.22, 3.6, 8.24], [5.98, 6.48, 3.12], [6.15, 0.47, 5.17], [4.57, 6.55, 10.24], [2.75, 5.87, 6.53], [0.11, 4.74, 0.49], [0.17, 7.85, 10.59], [0.45, 2.26, 6.63], [5.09, 11.12, 7.78], [7.62, 0.95, 0.6], [8.89, 9.89, 1.67], [1.75, 2.96, 10.65], [1.39, 10.81, 2.82], [6.8, 6.79, 5.54], [2.73, 10.3, 7.2], [3.95, 3.89, 3.3], [5.3, 8.74, 0.37], [10.89, 6.25, 8.72], [5.24, 0.44, 10.98], [4.14, 7.42, 4.89], [2.31, 0.68, 5.05], [1.98, 7.81, 8.51], [6.79, 2.78, 3.93], [6.35, 3.44, 1.51], [4.3, 0.98, 2.16], [0.66, 7.42, 6.29], [3.28, 10.45, 0.75], [6.85, 9.42, 6.88], [1.68, 3.23, 4.54], [1.29, 10.29, 9.21], [3.11, 1.02, 9.47], [10.36, 9.01, 8.12], [7.23, 4.2, 10.29], [4.9, 7.8, 7.74], [1.01, 0.69, 0.16], [9.45, 3.01, 11.12], [8.46, 5.27, 1.36], [3.71, 4.2, 9.01], [10.26, 10.53, 10.48], [2.68, 8.64, 2.65], [8.87, 7.65, 3.15], [10.68, 3.6, 2.67], [1.94, 9.06, 5.15], [8.63, 1.24, 5.07], [4.31, 2.9, 0.02], [5.51, 4.97, 7.54]], "Si": [[7.09, 1.85, 5.22], [5.73, 7.4, 4.47], [0.37, 0.09, 10.02], [0.96, 6.98, 9.51], [9.65, 9.05, 2.89], [2.39, 3.67, 3.11], [10.59, 2.04, 7.86]], "Te": [[9.13, 6.73, 4.9], [5.15, 10.6, 1.29], [4.25, 7.2, 0.72], [3.54, 10.55, 8.88], [2.98, 4.37, 10.75], [10.89, 5.12, 7.22], [11.07, 5.42, 2.35], [0.7, 1.62, 4.84], [9.24, 10.88, 6.1], [8.93, 4.78, 10.79], [5.12, 3.1, 7.58], [2.81, 10.27, 3.94], [9.54, 8.89, 9.82], [8.53, 0.5, 2.17], [1.42, 9.28, 1.33], [5.34, 10.13, 5.95], [2.17, 6.94, 5.07], [6.43, 8.83, 8.73]], "Zn": [[5.15, 2.51, 2.84], [7.1, 6.03, 7.29]], "Zr": [[3.74, 6.3, 8.26], [3.03, 1.33, 0.33], [7.08, 4.82, 2.79], [0.03, 2.67, 0.84], [0.97, 9.26, 7.22], [6.38, 2.43, 11.0]]}}, "density": {"method": "The volume that VASP's r²SCAN+rVV10 gave after the learned potential's quench.", "known_error": "It was 4% from the measured density (root mean square) in 45 oxide glasses and dense films.", "g_per_cm3": 4.91}, "thermal_conductivity": {"method": "Calculated by the harmonic theory of Allen and Feldman, in r²SCAN+rVV10 without spin, by our plane-wave PAW DFT code. That relaxed the cell's atoms again at its volume, to 0.003 eV/Å, and found its force constants by perturbation theory, at 500 eV and Γ. They were interpolated to 4×4×4 wavevectors, with the long-ranged forces of the Born charges. A mode's diffusivity sums its couplings to the others by the heat flux, and we gave that sum's delta function a Gaussian's standard deviation of 1.1 meV, which is four spacings of the lower half of the modes. The modes have Bose–Einstein statistics, and the structure is frozen at every temperature. Anharmonicity, the long free paths of sound waves, any electrons' heat and a film's interfaces are left out.", "known_error": "It usually reads low, and it failed its check on films. For about 55 bulk oxide glasses at room temperature, it gave a median 0.8 of the measured value, and 0.65 to 1.1 for eight in ten. About a quarter of those were measured as diffusivities, which we multiplied by our own heat capacities. For 19 oxide and nitride films the median was 0.8 too, but that range was 0.5 to 1.6, and it predicted the changes between one laboratory's films no better than assuming none. In–Zn and In–Ga–Zn oxides read 0.45 to 0.75, and no oxide of Hf or Zr could be checked. Other temperatures are nearly unchecked, and the cold values can be much lower still, as Si₃N₄'s was at 100 K.", "at_300_k_w_per_m_k": 0.55, "along_x_y_and_z_at_300_k_w_per_m_k": [0.567, 0.539, 0.546], "by_temperature_w_per_m_k": {"100 K": 0.309, "150 K": 0.404, "200 K": 0.47, "250 K": 0.517, "300 K": 0.55, "400 K": 0.594, "500 K": 0.619, "600 K": 0.635}}, "dielectric_response": {"method": "Perturbation theory in r²SCAN+rVV10 by our DFT code, on a shifted 2×2×2 mesh, with the ions' part from the harmonic modes at Γ. One soft mode can dominate that part in a cell.", "known_error": "These weren't themselves checked against measurements. In 356 oxide cells both constants were a median 2% above those of a method in VASP, whose static constant erred by about 25% against measured oxides. That one was 1.6 to 1.8 times too high for five of nine films with much La or Zr, and only 0.4 to 0.6 of the four highest measured constants, those of Nb₂O₅, SrTa₂O₆, LaLuO₃ and a bismuth borate.", "electronic_dielectric_constant": 3.96, "static_dielectric_constant": 13.5, "mean_born_charges_e": {"O": -2.1, "Si": 3.67, "Te": 4.09, "Zn": 2.2, "Zr": 5.1}}, "run_times": ["r²SCAN+rVV10 relaxation, perturbation theory with a field and Allen–Feldman sums in our DFT code (97 atoms): 459 s on 16 vCPUs (AMD EPYC)."]}